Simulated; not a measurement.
{"formula": "YCuSe2", "space_group": "P3m1", "property": "Raman spectrum", "method": {"name": "harmonic modes at Γ, from force constants, Born charges and Raman tensors by perturbation theory in r²SCAN, with Placzek's formula for a powder's areas at 532 nm and 300 K, off resonance", "program": "The DFT code, with our own scripts for the modes, their symmetries and their areas", "known_error": "In our tests on 40 insulators, half of 110 measured Raman lines were met within 1.4%, and nine in ten within 7%; the line of largest area was the one that is measured strongest in 8 of 10 crystals (whose spectra we took from memory), and no efficiency was set against a measured one."}, "notes": ["Strongest means of largest area. Widths aren't calculated, and a narrow line may stand taller.", "Only a few kinds of bond are examined in naming a mode's motion, so it may also stretch others.", "Copper's filled 3d levels lie too high in r²SCAN, which often makes the gap far too narrow, so the electrons' response may be several times too large.", "Stability away from Γ wasn't calculated.", "The remaining notes are on the crystal's structure and ground state.", "r²SCAN puts Cu's and Ag's filled d levels too high, so such a compound's gap is typically 0.6 to 1.1 eV too narrow, and can close."], "caution": "Some of these results are doubtful; see the notes after them.", "structure": {"cell": {"a": 4.08, "c": 6.404}, "sites": [["Y", "1a", 0, 0, 0], ["Cu", "1b", "1/3", "2/3", 0.3844], ["Se", "1b", "1/3", "2/3", 0.7628], ["Se", "1c", "2/3", "1/3", 0.2737]], "relaxed_in": "r²SCAN", "starting_structure": "a calculated one from the Materials Project"}, "values": {"lines_allowed_by_symmetry": 6, "strongest_line_cm-1": 185, "strongest_line_percent_of_area": 27, "strongest_line_efficiency_1e-9_per_cm_per_sr": 1600, "total_efficiency_1e-9_per_cm_per_sr": 6200, "lines": [{"frequency_cm-1": 79, "symmetry": "E", "area_percent_of_strongest": 96, "kinetic_energy_and_motion": "Cu 51%, Se 30%, Y 18%"}, {"frequency_cm-1": 134, "symmetry": "A1", "area_percent_of_strongest": 75, "kinetic_energy_and_motion": "Cu 58%, Se 41%"}, {"frequency_cm-1": 159, "symmetry": "E", "area_percent_of_strongest": 8, "kinetic_energy_and_motion": "Se 60%, Y 35%"}, {"frequency_cm-1": 163, "symmetry": "E", "area_percent_of_strongest": 75, "kinetic_energy_and_motion": "Se 59%, Cu 23%, Y 18%; stretches Cu–Se"}, {"frequency_cm-1": 185, "symmetry": "A1", "area_percent_of_strongest": 100, "kinetic_energy_and_motion": "Se 45%, Y 36%, Cu 19%"}, {"frequency_cm-1": 221, "symmetry": "A1", "area_percent_of_strongest": 22, "kinetic_energy_and_motion": "Se 63%, Y 34%"}], "optical_modes_by_where_symmetry_allows_them": {"Raman and infrared": "3A1 + 3E"}, "mean_electronic_permittivity": 8.57}, "ground_state": {"method": "r²SCAN", "program": "dft", "energy_above_hull_meV_per_atom": 12, "magnetic_order": "none"}, "notes_on_the_results": {"notes": ["The line at 79 cm⁻¹ is 96% as strong as the strongest, so a small error could make them change places.", "In the vibration at 185 cm⁻¹, with the largest move of an atom taken as 0.1 Å, the first-order changes of length include 0.00 to +0.14 Å for Cu–Se (2.42 to 2.46 Å long, and changing most at 2.42) and −0.12 to +0.02 Å for Y–Se (2.80 to 2.94 Å long, and changing most at 2.94).", "For the three strongest lines, the sites with at least 15% of the kinetic energy are: Y (36%), Se2 (34%) and Cu (19%) in the A1 line at 185 cm⁻¹; Cu (51%), Se1 (22%) and Y (18%) in the E line at 79 cm⁻¹; Se2 (57%), Cu (23%) and Y (18%) in the E line at 163 cm⁻¹. An element's sites are numbered in the structure's order.", "With a least direct gap of only 1.78 eV in r²SCAN, the Raman strengths are rough, and in our test a gap of 1.2 eV gave ZnO the wrong strongest line. They grow fast as a gap narrows, so any error in the gap shows in them, and a laser of 2.33 eV that is near the real gap, or above it, gives other strengths, by resonance.", "Polar modes are given at their transverse frequencies, with only the Raman area that is scattered within about 15 cm⁻¹ of those. Their longitudinal and oblique waves scatter at other frequencies, up to 246 cm⁻¹, and are left out of the lines, the total and the shares.", "The remaining notes are on the crystal's structure and ground state.", "Another structure of this formula, one built by analogy with a form of CuScSe₂, in space group C2/m, lies 9 meV per atom below the crystal."]}, "run_times": {"this_property": ["r²SCAN DFPT Γ-point phonons, permittivity and Born charges with their ground state (4 atoms, 240 k-points, further k-points of its own for the field's response): 39 s on 4 vCPUs (AMD EPYC).", "r²SCAN DFPT Raman tensors and χ⁽²⁾ with their ground state (4 atoms, 144 k-points, 486-point k-mesh for the density and further k-points of its own for the field's response): 95 s on 16 vCPUs (Intel Xeon).", "Together these used 28 vCPU-minutes."]}}